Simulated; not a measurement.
{"fragment": "Al(CH3)I", "formula": "AlCH3I", "face": "Al₃Ta(110)", "about": "Part of a network of reactions for the thermal atomic layer deposition of Al3Ta on itself. The slab was cut from the crystal at rev-vdW-DF2's lattice (a = 3.846, c = 8.550 Å), and is 8.1 Å thick, with its lowest 57% of atoms held and Al outermost. In rev-vdW-DF2 it had the lowest surface energy of 23 endings of 9 low-index faces that aren't polar, each in its smallest cell, at chemical potentials midway between those of the film's equilibria with its two neighbouring solids. In rev-vdW-DF2's tests of this slab with Cl, CO and an adatom, a finer k-mesh than the energies' moved an energy of adsorption by up to 0.01 eV (0.7%), a wider cell (where the site was the same) by 0.01 eV (0.6%), and more held layers by 0.04 eV (2.3%), where the percentages are of those energies' mean size.", "method": "Plane-wave PAW DFT. rev-vdW-DF2 made the structures and vibrations, from starts that learned potentials proposed, and r²SCAN+rVV10, optB88-vdW and RPBE are single points on those structures. optB88-vdW is close kin to rev-vdW-DF2, so their agreement shows little, and RPBE has no dispersion, so it binds large fragments too weakly. A star marks what is adsorbed. Each fragment is alone in its cell on a clean face, where a film that grows is crowded and rough. Energies are electronic, with no zero-point energy unless they say so. The slab is Al66Ta18, with its lowest 48 atoms held, in a cell of 1.40 nm² by 25 Å, with a dipole correction. Its k-mesh is 2×2 shifted for structures and 3×3 for energies, which are extrapolated from a Gaussian smearing of 0.2 eV. Each energy had a search for lower electronic states. rev-vdW-DF2's also tested for a magnet, and the other methods have spin only where it found one. Free molecules and solids were relaxed in rev-vdW-DF2 too, in cells and meshes of their own, and each method has one cutoff for them and the slab. Atoms count as bonded within 1.22 times the sum of their covalent radii plus 0.1 Å, and hollows of different stacking aren't told apart. Wavenumbers are with the slab held still, so by the reduced mass the stretch of a bond to one of its atoms is too low, by up to about half where that atom is much the lighter.", "search": "The learned potential PET-MAD relaxed 112 starts, which were made by docking it at random sites. It then tried 64 changes to the lowest. Another learned potential relaxed 144 more starts. DFT relaxed 5 of the proposed structures.", "known_errors": ["Against 9 binding energies of H, O and small molecules on Ru, Rh and Ir, derived from measurements, the mean absolute error was 0.33 eV (29% of the mean size) in rev-vdW-DF2, 0.49 (43%) in r²SCAN+rVV10, 0.33 (29%) in optB88-vdW and 0.29 (25%) in RPBE. In rev-vdW-DF2, all of them were too strong. RPBE's error is mostly that of NH₃ and two alkanes, which it binds too weakly or not at all. In rev-vdW-DF2, 7 differences between them of over 0.2 eV (0.61 on average) were 25% off, and 100% had the right sign. So rev-vdW-DF2 missed our pass mark (0.2 eV and 25%, with differences under 50% off and 85% right in sign). Trends between faces are barely tested. No measured case had a halogen, a precursor or a large ligand, or was on Mo or a compound.", "In all 26 whole reactions that were checked against tabulated enthalpies (of metal halides, carbonyls and RuO₄), all four methods put the way from the gaseous precursor to the film too far uphill, by a mean 1.6 to 1.9 eV a molecule (47% to 57% of the mean size). Their spread doesn't show this error, and how it's shared among the steps is unknown.", "A random 75 early fragments were searched again, about three times as hard and from another seed. In rev-vdW-DF2 that found a state over 0.1 eV lower (3% of a mean formation energy) in 6 of them, by at most 0.8 eV. The larger ones among them had had about 50 to 65 starts on PET-MAD, where later ones have 112."], "first_starts_that_became_something_else_on_PET-MAD": {"Al(CH3)* + I*": 3, "AlI* + CH3*": 1}, "formation_energy_eV": {"reaction": "Al(solid) + CH4(g) + HI(g) → Al(CH3)I* + H2(g)", "rev-vdW-DF2": -1.46, "r²SCAN+rVV10": -1.52, "optB88-vdW": -1.59, "RPBE": -0.83, "range": "0.76 eV, 56% of their mean size (0.13 eV without RPBE)", "signs": "agree"}, "in_rev-vdW-DF2": {"bonded": "Al to 4 Al and 1 Ta; I to 1 Al", "bonds_to_the_slab_Å": {"Al1–Ta(s)": [2.7], "Al1–Al(s)": [2.85, 2.94, 3.02, 3.11], "I6–Al(s)": [2.83]}, "own_bonds_Å": {"Al1–C2": 1.98, "C2–H3": 1.1, "C2–H4": 1.1, "C2–H5": 1.1, "Al1–I6": 2.76}, "bader_charge_e": -0.28, "bader_charges_e": {"Al1": 1.17, "C2": -0.72, "H3": 0.01, "H4": 0.0, "H5": -0.01, "I6": -0.73}, "work_function_eV": {"clean": 4.01, "with_it": 4.15}, "d_band_centre_of_the_bonded_atoms_when_clean_eV": 0.47, "largest_move_of_a_slab_atom_Å": 0.1, "wavenumbers_cm-1": "18 37 56 81 88 131 160 183 237 601 619 653 1166 1386 1391 2919 2995 3005", "structure_Å": "Al1 0.00 0.00 1.46; C2 1.16 0.50 2.98; H3 1.27 -0.35 3.66; H4 0.72 1.33 3.55; H5 2.16 0.82 2.65; I6 -1.90 -1.46 2.83; Ta(s) -0.24 0.05 -1.23; Al(s) 1.15 -2.14 -0.03; Al(s) -1.63 2.22 0.01; Al(s) -1.66 -2.12 0.08; Al(s) 1.14 2.25 -0.04"}, "run_times": ["a search for a fragment's poses with the learned potential PET-MAD (90 atoms): 481 s on 16 vCPUs (AMD EPYC).", "relaxations with a learned potential, and not DFT (90 atoms): 18 s on one shared H100.", "rev-vdW-DF2 relaxation of a slab, 6 runs (84 to 90 atoms): 35 to 179 s each on 16 vCPUs (AMD EPYC, Intel Xeon).", "rev-vdW-DF2 single point on a slab, with a search for lower electronic states, 3 runs (84 to 90 atoms): 18 to 245 s each on 16 vCPUs (AMD EPYC).", "r²SCAN+rVV10 single point on a slab, with a search for lower electronic states, 2 runs (84 to 90 atoms): 126 to 413 s each on 16 vCPUs (AMD EPYC, Intel Xeon).", "optB88-vdW single point on a slab, with a search for lower electronic states, 2 runs (84 to 90 atoms): 29 to 68 s each on 16 vCPUs (AMD EPYC).", "RPBE single point on a slab, with a search for lower electronic states, 2 runs (84 to 90 atoms): 28 to 48 s each on 16 vCPUs (AMD EPYC).", "rev-vdW-DF2 force constants of an adsorbate by finite differences in the DFT code (90 atoms): 1,151 s on 16 vCPUs (Intel Xeon)."]}